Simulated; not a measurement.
{"material": "amorphous Pb₂₆Al₁₇Bi₁₂Te₄₅ oxide", "nominal_atomic_percent": {"Al": 6.55, "Bi": 4.62, "O": 61.46, "Pb": 10.02, "Te": 17.34}, "how_its_cells_were_made": "The learned potential PET-MAD-S 1.6 cooled 6 melts of about 100 atoms (starting temperature 3200 to 3500 K) at 71 to 77 K/ps, with its pressure corrected to DFT's, to 45% of their starting temperature, and then to 300 K in a few ps. VASP, in r²SCAN+rVV10 without spin, then relaxed each glass's atoms and volume at 0 K. Springs kept the hot anions from pairing. So fast a quench leaves more disorder than a real glass has, and the composition may really crystallise or unmix.", "cells": 6, "density": {"method": "The volume that VASP's r²SCAN+rVV10 gave after the learned potential's quench.", "known_error": "It was 4% from the measured density (root mean square) in 45 oxide glasses and dense films.", "g_per_cm3": 6.33}, "thermal_conductivity": {"method": "Calculated by the harmonic theory of Allen and Feldman, in r²SCAN+rVV10 without spin, by our plane-wave PAW DFT code. That relaxed each cell's atoms again at its volume, to 0.003 eV/Å, and found its force constants by perturbation theory, at 500 eV and Γ. They were interpolated to 4×4×4 wavevectors, with the long-ranged forces of the Born charges. A mode's diffusivity sums its couplings to the others by the heat flux, and we gave that sum's delta function a Gaussian's standard deviation of 0.88 to 0.9 meV, which is four spacings of the lower half of the modes. The modes have Bose–Einstein statistics, and the structure is frozen at every temperature. Anharmonicity, the long free paths of sound waves, any electrons' heat and a film's interfaces are left out.", "known_error": "It usually reads low, and it failed its check on films. For about 55 bulk oxide glasses at room temperature, it gave a median 0.8 of the measured value, and 0.65 to 1.1 for eight in ten. About a quarter of those were measured as diffusivities, which we multiplied by our own heat capacities. For 19 oxide and nitride films the median was 0.8 too, but that range was 0.5 to 1.6, and it predicted the changes between one laboratory's films no better than assuming none. In–Zn and In–Ga–Zn oxides read 0.45 to 0.75, and no oxide of Hf or Zr could be checked. Other temperatures are nearly unchecked, and the cold values can be much lower still, as Si₃N₄'s was at 100 K.", "numerical_tests": "In tests on three to fourteen oxide cells each, other k-points, a higher cutoff or HSE06 moved the value at 300 K by under 2%. Twice the atoms moved Al₂O₃'s by 2%, and SiO₂'s by −1 ± 8%. VASP's force constants, with our own sum, agreed within 3% in two cells.", "cautions": ["Some of these results are doubtful; see the notes after them."], "at_300_k_w_per_m_k": 0.408, "its_standard_error_over_the_cells": 0.008, "by_cell_at_300_k_w_per_m_k": {"1": 0.372, "2": 0.418, "3": 0.411, "4": 0.402, "5": 0.418, "6": 0.425}, "thermal_diffusivity_at_300_k_mm2_per_s": 0.21, "by_temperature_w_per_m_k": {"100 K": 0.245, "150 K": 0.31, "200 K": 0.354, "250 K": 0.385, "300 K": 0.408, "400 K": 0.435, "500 K": 0.451, "600 K": 0.46}, "notes_on_the_results": {"cautions": ["In cells 2 and 6, some interpolated modes away from Γ are imaginary, and are left out."]}}, "minimum_thermal_conductivity": {"method": "Cahill and Pohl's formula, for comparison, with the speeds of sound from Voigt's averages of VASP's r²SCAN+rVV10 elastic constants. For those a learned potential proposed how the ions follow a strain.", "known_error": "For about 75 oxides and nitrides, the value at 300 K was a median 1.0 times the measured one, and 0.7 to 1.6 for eight in ten. Such cells' Young's moduli average about a fifth under the measured ones, so the speeds are probably a tenth low.", "longitudinal_and_transverse_speeds_km_per_s": [2.78, 1.54], "at_300_k_w_per_m_k": 0.48, "at_high_temperature_w_per_m_k": 0.5}, "thermodynamics": {"method": "Our harmonic sums over the same r²SCAN+rVV10 modes of our DFT code, at constant volume.", "known_error": "They weren't checked against measurements. They leave out anharmonicity, expansion, the glass transition and the configurational entropy.", "heat_capacity_j_per_g_k": {"100 K": 0.162, "150 K": 0.215, "200 K": 0.255, "250 K": 0.285, "300 K": 0.307, "400 K": 0.335, "500 K": 0.352, "600 K": 0.362}, "vibrational_entropy_at_300_k_j_per_k_and_mole_of_atoms": 26.2, "zero_point_energy_mev_per_atom": 60.0}, "vibrations": {"method": "Our sums over the same harmonic r²SCAN+rVV10 modes and Allen–Feldman diffusivities of our DFT code, with the cells pooled. A participation ratio is 1 where all atoms share a mode's energy equally.", "known_error": "They weren't checked against measurements. In four cells of various glasses, VASP's wavenumbers agreed within about 5 cm⁻¹ (root mean square). So small a cell describes the lowest band poorly, and overstates a localised mode's participation ratio.", "columns": ["per cent of the modes", "their mean diffusivity in mm²/s", "per cent of the conductivity at 300 K", "their mean participation ratio at Γ", "per cent of the infrared intensity at Γ, by the Born charges of every cell"], "by_wavenumber_per_cm": {"0 to 50": [7.7, 0.357, 16.5, 0.2, 0.6], "50 to 100": [13.6, 0.23, 18.6, 0.25, 2.4], "100 to 150": [11.0, 0.201, 12.9, 0.32, 3.6], "150 to 200": [8.7, 0.199, 9.9, 0.34, 3.6], "200 to 250": [6.5, 0.214, 7.7, 0.32, 5.3], "250 to 300": [7.2, 0.218, 8.2, 0.31, 8.4], "300 to 350": [6.7, 0.208, 6.9, 0.29, 8.1], "350 to 400": [5.9, 0.192, 5.2, 0.25, 7.2], "400 to 450": [4.9, 0.179, 3.8, 0.2, 5.0], "450 to 500": [3.6, 0.116, 1.7, 0.15, 4.8], "500 to 550": [2.8, 0.097, 1.0, 0.12, 5.4], "550 to 600": [2.9, 0.11, 1.0, 0.09, 8.2], "600 to 650": [4.1, 0.17, 2.1, 0.14, 11.8], "650 to 700": [4.5, 0.172, 2.1, 0.16, 9.3], "700 to 750": [4.2, 0.144, 1.5, 0.12, 6.6], "750 to 800": [2.8, 0.096, 0.6, 0.09, 3.6], "800 to 850": [1.9, 0.077, 0.3, 0.06, 3.5], "850 to 900": [0.8, 0.039, 0.1, 0.03, 1.8], "900 to 950": [0.3, 0.066, 0.0, 0.04, 0.6], "950 to 1000": [0.1, 0.026, 0.0, 0.02, 0.2]}}, "dielectric_response": {"method": "Perturbation theory in r²SCAN+rVV10 by our DFT code, on a shifted 2×2×2 mesh, with the ions' part from the harmonic modes at Γ. One soft mode can dominate that part in a cell, so these are medians over every cell.", "known_error": "These weren't themselves checked against measurements. In 356 oxide cells both constants were a median 2% above those of a method in VASP, whose static constant erred by about 25% against measured oxides. That one was 1.6 to 1.8 times too high for five of nine films with much La or Zr, and only 0.4 to 0.6 of the four highest measured constants, those of Nb₂O₅, SrTa₂O₆, LaLuO₃ and a bismuth borate.", "electronic_dielectric_constant": 4.32, "static_dielectric_constant": 18.5, "mean_born_charges_e": {"Al": 2.96, "Bi": 4.06, "O": -2.17, "Pb": 3.06, "Te": 3.71}}, "run_times": ["r²SCAN+rVV10 relaxation, perturbation theory with a field and Allen–Feldman sums in our DFT code, 6 runs (96 to 101 atoms): 724 to 1,021 s each on 16 vCPUs (AMD EPYC, Intel Xeon)."]}